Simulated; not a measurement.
{"series": "dissociative adsorption, as the crystal changes (reaction: PH₂C(CH₃)₃(g) → PHC(CH₃)₃* + H*; face: (111)-2×2 with adatoms; cover of the other sites: none; site: an adatom and the nearest rest atom)", "what_changes": "the crystal", "about": "These values are gathered from the members' own records, and the series may have further members that aren't given here. A pair of members is compared in the methods that have both. The methods disagree on it if two put it in opposite orders, each by more than any stated margin, and it's otherwise too close to tell if one is within that margin. Signs are counted likewise. A percentage is null where the mean size is within the margin. Agreement between methods doesn't show that they're right.", "quantities": [{"quantity": "the barrier from the lowest earlier minimum on the surface to the saddle, in eV", "methods_and_checks": ["Plane-wave PAW DFT on slabs in the DFT code, with no zero-point terms. A learned potential proposed the structures, r²SCAN+rVV10 converged them, and any other method is a single point on those. This sort of step missed our check against measurements. Against 3 measured activation energies of hydrides' and HCl's sticking on Si(001) and Ge(001), with zero-point terms added and the lowest of our mechanisms for each, r²SCAN+rVV10 was off by 0.33 eV on average (98% of their mean size), and too low in each. On the same structures the error was 0.26 eV (77%) in HSE06-D3(BJ), 0.21 eV (62%) in rev-vdW-DF2, 0.19 eV (57%) in RPBE. An apparent activation energy of sticking is only a rough measure of the saddle's energy from the gas. RPBE has no dispersion term, so can put a state that dispersion binds, as it does a large adsorbed molecule, far too high. The methods' agreement is therefore also counted without it."], "members": [{"member": "Ge, at an adatom and the nearest rest atom (bare Ge and bare Ge)", "note": "Its reaction energy is for the product in which PHC(CH₃)₃ goes to the Ge adatom and H to the Ge rest atom, and its other values are for a path on which PHC(CH₃)₃ goes to the Ge rest atom and H to the Ge adatom.", "r²SCAN+rVV10": 0.46, "HSE06-D3(BJ)": 0.59, "rev-vdW-DF2": 0.46, "RPBE": 0.5}, {"member": "Si, at an adatom and the nearest rest atom (bare Si and bare Si)", "note": "Its own record lists a doubt. Its reaction energy is for the product in which PHC(CH₃)₃ goes to the Si adatom and H to the Si rest atom, and its other values are for a path on which PHC(CH₃)₃ goes to the Si rest atom and H to the Si adatom.", "r²SCAN+rVV10": 0.3, "HSE06-D3(BJ)": 0.41, "rev-vdW-DF2": 0.17, "RPBE": 0.22}], "agreement": {"margin": 0.03, "all methods but RPBE": {"on_each_member's_sign": {"agree": 2, "disagree": 0}, "on_each_pair's_order": {"agree": 1, "disagree": 0}}, "all methods": {"on_each_member's_sign": {"agree": 2, "disagree": 0}, "on_each_pair's_order": {"agree": 1, "disagree": 0}}, "HSE06-D3(BJ) against r²SCAN+rVV10": {"on_each_member's_sign": {"agree": 2, "disagree": 0}, "on_each_pair's_order": {"agree": 1, "disagree": 0}, "mean_difference": 0.12, "mean_absolute_difference_as_percent_of_the_mean_size": 31.6, "mean_absolute_difference_in_changes_between_members_as_percent_of_their_mean_size": 12.5}, "rev-vdW-DF2 against r²SCAN+rVV10": {"on_each_member's_sign": {"agree": 2, "disagree": 0}, "on_each_pair's_order": {"agree": 1, "disagree": 0}, "mean_difference": -0.065, "mean_absolute_difference_as_percent_of_the_mean_size": 17.1, "mean_absolute_difference_in_changes_between_members_as_percent_of_their_mean_size": 81.2}, "RPBE against r²SCAN+rVV10": {"on_each_member's_sign": {"agree": 2, "disagree": 0}, "on_each_pair's_order": {"agree": 1, "disagree": 0}, "mean_difference": -0.02, "mean_absolute_difference_as_percent_of_the_mean_size": 15.8, "mean_absolute_difference_in_changes_between_members_as_percent_of_their_mean_size": 75.0}}}, {"quantity": "the largest rise on the whole way from the reactants to the products, any desorption included, in eV", "methods_and_checks": ["Plane-wave PAW DFT on slabs in the DFT code, with no zero-point terms. A learned potential proposed the structures, r²SCAN+rVV10 converged them, and any other method is a single point on those. This sort of step missed our check against measurements. Against 3 measured activation energies of hydrides' and HCl's sticking on Si(001) and Ge(001), with zero-point terms added and the lowest of our mechanisms for each, r²SCAN+rVV10 was off by 0.33 eV on average (98% of their mean size), and too low in each. On the same structures the error was 0.26 eV (77%) in HSE06-D3(BJ), 0.21 eV (62%) in rev-vdW-DF2, 0.19 eV (57%) in RPBE. An apparent activation energy of sticking is only a rough measure of the saddle's energy from the gas. RPBE has no dispersion term, so can put a state that dispersion binds, as it does a large adsorbed molecule, far too high. The methods' agreement is therefore also counted without it."], "members": [{"member": "Ge, at an adatom and the nearest rest atom (bare Ge and bare Ge)", "note": "Its reaction energy is for the product in which PHC(CH₃)₃ goes to the Ge adatom and H to the Ge rest atom, and its other values are for a path on which PHC(CH₃)₃ goes to the Ge rest atom and H to the Ge adatom.", "r²SCAN+rVV10": 0.46, "HSE06-D3(BJ)": 0.59, "rev-vdW-DF2": 0.46, "RPBE": 0.69}, {"member": "Si, at an adatom and the nearest rest atom (bare Si and bare Si)", "note": "Its own record lists a doubt. Its reaction energy is for the product in which PHC(CH₃)₃ goes to the Si adatom and H to the Si rest atom, and its other values are for a path on which PHC(CH₃)₃ goes to the Si rest atom and H to the Si adatom.", "r²SCAN+rVV10": 0.3, "HSE06-D3(BJ)": 0.41, "rev-vdW-DF2": 0.17, "RPBE": 0.22}], "agreement": {"margin": 0.03, "all methods but RPBE": {"on_each_member's_sign": {"agree": 2, "disagree": 0}, "on_each_pair's_order": {"agree": 1, "disagree": 0}}, "all methods": {"on_each_member's_sign": {"agree": 2, "disagree": 0}, "on_each_pair's_order": {"agree": 1, "disagree": 0}}, "HSE06-D3(BJ) against r²SCAN+rVV10": {"on_each_member's_sign": {"agree": 2, "disagree": 0}, "on_each_pair's_order": {"agree": 1, "disagree": 0}, "mean_difference": 0.12, "mean_absolute_difference_as_percent_of_the_mean_size": 31.6, "mean_absolute_difference_in_changes_between_members_as_percent_of_their_mean_size": 12.5}, "rev-vdW-DF2 against r²SCAN+rVV10": {"on_each_member's_sign": {"agree": 2, "disagree": 0}, "on_each_pair's_order": {"agree": 1, "disagree": 0}, "mean_difference": -0.065, "mean_absolute_difference_as_percent_of_the_mean_size": 17.1, "mean_absolute_difference_in_changes_between_members_as_percent_of_their_mean_size": 81.2}, "RPBE against r²SCAN+rVV10": {"on_each_member's_sign": {"agree": 2, "disagree": 0}, "on_each_pair's_order": {"agree": 1, "disagree": 0}, "mean_difference": 0.075, "mean_absolute_difference_as_percent_of_the_mean_size": 40.8, "mean_absolute_difference_in_changes_between_members_as_percent_of_their_mean_size": 193.7}}}, {"quantity": "the saddle's energy from the gas, in eV", "methods_and_checks": ["Plane-wave PAW DFT on slabs in the DFT code, with no zero-point terms. A learned potential proposed the structures, r²SCAN+rVV10 converged them, and any other method is a single point on those. This sort of step missed our check against measurements. Against 3 measured activation energies of hydrides' and HCl's sticking on Si(001) and Ge(001), with zero-point terms added and the lowest of our mechanisms for each, r²SCAN+rVV10 was off by 0.33 eV on average (98% of their mean size), and too low in each. On the same structures the error was 0.26 eV (77%) in HSE06-D3(BJ), 0.21 eV (62%) in rev-vdW-DF2, 0.19 eV (57%) in RPBE. An apparent activation energy of sticking is only a rough measure of the saddle's energy from the gas. RPBE has no dispersion term, so can put a state that dispersion binds, as it does a large adsorbed molecule, far too high. The methods' agreement is therefore also counted without it."], "members": [{"member": "Ge, at an adatom and the nearest rest atom (bare Ge and bare Ge)", "note": "Its reaction energy is for the product in which PHC(CH₃)₃ goes to the Ge adatom and H to the Ge rest atom, and its other values are for a path on which PHC(CH₃)₃ goes to the Ge rest atom and H to the Ge adatom.", "r²SCAN+rVV10": -0.37, "HSE06-D3(BJ)": -0.49, "rev-vdW-DF2": -0.16, "RPBE": 0.69}, {"member": "Si, at an adatom and the nearest rest atom (bare Si and bare Si)", "note": "Its own record lists a doubt. Its reaction energy is for the product in which PHC(CH₃)₃ goes to the Si adatom and H to the Si rest atom, and its other values are for a path on which PHC(CH₃)₃ goes to the Si rest atom and H to the Si adatom.", "r²SCAN+rVV10": -0.89, "HSE06-D3(BJ)": -1.09, "rev-vdW-DF2": -0.79, "RPBE": 0.07}], "agreement": {"margin": 0.03, "all methods but RPBE": {"on_each_member's_sign": {"agree": 2, "disagree": 0}, "on_each_pair's_order": {"agree": 1, "disagree": 0}}, "all methods": {"on_each_member's_sign": {"agree": 0, "disagree": 2}, "on_each_pair's_order": {"agree": 1, "disagree": 0}}, "HSE06-D3(BJ) against r²SCAN+rVV10": {"on_each_member's_sign": {"agree": 2, "disagree": 0}, "on_each_pair's_order": {"agree": 1, "disagree": 0}, "mean_difference": -0.16, "mean_absolute_difference_as_percent_of_the_mean_size": 25.4, "mean_absolute_difference_in_changes_between_members_as_percent_of_their_mean_size": 15.4}, "rev-vdW-DF2 against r²SCAN+rVV10": {"on_each_member's_sign": {"agree": 2, "disagree": 0}, "on_each_pair's_order": {"agree": 1, "disagree": 0}, "mean_difference": 0.155, "mean_absolute_difference_as_percent_of_the_mean_size": 24.6, "mean_absolute_difference_in_changes_between_members_as_percent_of_their_mean_size": 21.2}, "RPBE against r²SCAN+rVV10": {"on_each_member's_sign": {"agree": 0, "disagree": 2}, "on_each_pair's_order": {"agree": 1, "disagree": 0}, "mean_difference": 1.01, "mean_absolute_difference_as_percent_of_the_mean_size": 160.3, "mean_absolute_difference_in_changes_between_members_as_percent_of_their_mean_size": 19.2}}}, {"quantity": "the adsorption energy, in eV", "methods_and_checks": ["Plane-wave PAW DFT on slabs in the DFT code, with no zero-point terms. A learned potential proposed the structures, r²SCAN+rVV10 converged them, and any other method is a single point on those. This sort of step missed our check against measurements. Against 3 measured activation energies of hydrides' and HCl's sticking on Si(001) and Ge(001), with zero-point terms added and the lowest of our mechanisms for each, r²SCAN+rVV10 was off by 0.33 eV on average (98% of their mean size), and too low in each. On the same structures the error was 0.26 eV (77%) in HSE06-D3(BJ), 0.21 eV (62%) in rev-vdW-DF2, 0.19 eV (57%) in RPBE. An apparent activation energy of sticking is only a rough measure of the saddle's energy from the gas. RPBE has no dispersion term, so can put a state that dispersion binds, as it does a large adsorbed molecule, far too high. The methods' agreement is therefore also counted without it."], "members": [{"member": "Ge, at an adatom and the nearest rest atom (bare Ge and bare Ge)", "note": "Its reaction energy is for the product in which PHC(CH₃)₃ goes to the Ge adatom and H to the Ge rest atom, and its other values are for a path on which PHC(CH₃)₃ goes to the Ge rest atom and H to the Ge adatom.", "r²SCAN+rVV10": -0.82, "HSE06-D3(BJ)": -1.08, "rev-vdW-DF2": -0.61, "RPBE": 0.19}, {"member": "Si, at an adatom and the nearest rest atom (bare Si and bare Si)", "note": "Its own record lists a doubt. Its reaction energy is for the product in which PHC(CH₃)₃ goes to the Si adatom and H to the Si rest atom, and its other values are for a path on which PHC(CH₃)₃ goes to the Si rest atom and H to the Si adatom.", "r²SCAN+rVV10": -1.19, "HSE06-D3(BJ)": -1.5, "rev-vdW-DF2": -0.95, "RPBE": -0.15}], "agreement": {"margin": 0.03, "all methods but RPBE": {"on_each_member's_sign": {"agree": 2, "disagree": 0}, "on_each_pair's_order": {"agree": 1, "disagree": 0}}, "all methods": {"on_each_member's_sign": {"agree": 1, "disagree": 1}, "on_each_pair's_order": {"agree": 1, "disagree": 0}}, "HSE06-D3(BJ) against r²SCAN+rVV10": {"on_each_member's_sign": {"agree": 2, "disagree": 0}, "on_each_pair's_order": {"agree": 1, "disagree": 0}, "mean_difference": -0.285, "mean_absolute_difference_as_percent_of_the_mean_size": 28.4, "mean_absolute_difference_in_changes_between_members_as_percent_of_their_mean_size": 13.5}, "rev-vdW-DF2 against r²SCAN+rVV10": {"on_each_member's_sign": {"agree": 2, "disagree": 0}, "on_each_pair's_order": {"agree": 1, "disagree": 0}, "mean_difference": 0.225, "mean_absolute_difference_as_percent_of_the_mean_size": 22.4, "mean_absolute_difference_in_changes_between_members_as_percent_of_their_mean_size": 8.1}, "RPBE against r²SCAN+rVV10": {"on_each_member's_sign": {"agree": 1, "disagree": 1}, "on_each_pair's_order": {"agree": 1, "disagree": 0}, "mean_difference": 1.02, "mean_absolute_difference_as_percent_of_the_mean_size": 102.0, "mean_absolute_difference_in_changes_between_members_as_percent_of_their_mean_size": 8.1}}}, {"quantity": "the reaction energy, in eV", "methods_and_checks": ["Plane-wave PAW DFT on slabs in the DFT code, with no zero-point terms. A learned potential proposed the structures, r²SCAN+rVV10 converged them, and any other method is a single point on those. This sort of step missed our check against measurements. Against 3 measured activation energies of hydrides' and HCl's sticking on Si(001) and Ge(001), with zero-point terms added and the lowest of our mechanisms for each, r²SCAN+rVV10 was off by 0.33 eV on average (98% of their mean size), and too low in each. On the same structures the error was 0.26 eV (77%) in HSE06-D3(BJ), 0.21 eV (62%) in rev-vdW-DF2, 0.19 eV (57%) in RPBE. An apparent activation energy of sticking is only a rough measure of the saddle's energy from the gas. RPBE has no dispersion term, so can put a state that dispersion binds, as it does a large adsorbed molecule, far too high. The methods' agreement is therefore also counted without it."], "members": [{"member": "Ge, at an adatom and the nearest rest atom (bare Ge and bare Ge)", "note": "Its reaction energy is for the product in which PHC(CH₃)₃ goes to the Ge adatom and H to the Ge rest atom, and its other values are for a path on which PHC(CH₃)₃ goes to the Ge rest atom and H to the Ge adatom.", "r²SCAN+rVV10": -1.13, "HSE06-D3(BJ)": -1.28, "rev-vdW-DF2": -0.77, "RPBE": -0.29}, {"member": "Si, at an adatom and the nearest rest atom (bare Si and bare Si)", "note": "Its own record lists a doubt. Its reaction energy is for the product in which PHC(CH₃)₃ goes to the Si adatom and H to the Si rest atom, and its other values are for a path on which PHC(CH₃)₃ goes to the Si rest atom and H to the Si adatom.", "r²SCAN+rVV10": -2.17, "HSE06-D3(BJ)": -2.36, "rev-vdW-DF2": -1.95, "RPBE": -1.43}], "agreement": {"margin": 0.03, "all methods but RPBE": {"on_each_member's_sign": {"agree": 2, "disagree": 0}, "on_each_pair's_order": {"agree": 1, "disagree": 0}}, "all methods": {"on_each_member's_sign": {"agree": 2, "disagree": 0}, "on_each_pair's_order": {"agree": 1, "disagree": 0}}, "HSE06-D3(BJ) against r²SCAN+rVV10": {"on_each_member's_sign": {"agree": 2, "disagree": 0}, "on_each_pair's_order": {"agree": 1, "disagree": 0}, "mean_difference": -0.17, "mean_absolute_difference_as_percent_of_the_mean_size": 10.3, "mean_absolute_difference_in_changes_between_members_as_percent_of_their_mean_size": 3.8}, "rev-vdW-DF2 against r²SCAN+rVV10": {"on_each_member's_sign": {"agree": 2, "disagree": 0}, "on_each_pair's_order": {"agree": 1, "disagree": 0}, "mean_difference": 0.29, "mean_absolute_difference_as_percent_of_the_mean_size": 17.6, "mean_absolute_difference_in_changes_between_members_as_percent_of_their_mean_size": 13.5}, "RPBE against r²SCAN+rVV10": {"on_each_member's_sign": {"agree": 2, "disagree": 0}, "on_each_pair's_order": {"agree": 1, "disagree": 0}, "mean_difference": 0.79, "mean_absolute_difference_as_percent_of_the_mean_size": 47.9, "mean_absolute_difference_in_changes_between_members_as_percent_of_their_mean_size": 9.6}}}]}